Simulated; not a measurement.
{"step": "AlH2I* → AlHI* + H*", "face": "Cu(111)", "about": "Part of a network of reactions for the thermal atomic layer deposition of Cu on itself. The slab was cut from the crystal at rev-vdW-DF2's lattice (a = 3.608 Å), and is 6.2 Å thick, with its lowest 50% of atoms held. In rev-vdW-DF2's tests of this slab with Cl, CO and an adatom, a finer k-mesh than the energies' moved an energy of adsorption by up to 0.02 eV (1.4%), a wider cell (where the site was the same) by 0.03 eV (2.2%), and more held layers by 0.04 eV (3.0%), where the percentages are of those energies' mean size.", "method": "Plane-wave PAW DFT in our DFT code. rev-vdW-DF2 made the structures and vibrations, from starts that learned potentials proposed, and r²SCAN+rVV10, optB88-vdW and RPBE are single points on those structures. optB88-vdW is close kin to rev-vdW-DF2, so their agreement shows little, and RPBE has no dispersion, so it binds large fragments too weakly. A star marks what is adsorbed. Each fragment is alone in its cell on a clean face, where a film that grows is crowded and rough. Energies are electronic, with no zero-point energy unless they say so. The slab is Cu64, with its lowest 32 atoms held, in a cell of 0.90 nm² by 22.5 Å, with a dipole correction. Its k-mesh is 2×2 shifted for structures and 4×4 shifted for energies, which are extrapolated from a Gaussian smearing of 0.2 eV. Each energy had a search for lower electronic states. rev-vdW-DF2's also tested for a magnet, and the other methods have spin only where it found one. Wavenumbers are with the slab held still, so by the reduced mass the stretch of a bond to one of its atoms is too low, by up to about half where that atom is much the lighter. Reactants and products are each at their lowest found, and apart, from runs that aren't among those timed here. Free molecules and solids were relaxed in rev-vdW-DF2 too, in cells and meshes of their own, and each method has one cutoff for them and the slab. Atoms count as bonded within 1.22 times the sum of their covalent radii plus 0.1 Å, and hollows of different stacking aren't told apart.", "search": "The learned potential PET-MAD began 18 scans and 40 guesses with the bonds half made, and refined the lowest, which it also tried at 24 other places. Another learned potential climbed from 32 copies of the lowest tops. DFT tried 4 of the lowest paths, and a lower one may exist. Moves between sites and conformers are taken to be faster than the step. One calculator jumped between all these structures, which is the likely cause of any warning on its trajectory's energy.", "known_errors": ["Against 15 barriers of small molecules on Ru, Rh, Ir and NiAl, derived from measurements (three are those of functionals that match molecular beams, one of them RPBE), the mean absolute error was 0.41 eV (46% of the mean size) in rev-vdW-DF2, 0.50 (55%) in r²SCAN+rVV10, 0.35 (39%) in optB88-vdW and 0.16 (18%) in RPBE. On average rev-vdW-DF2 put the 7 from the gas 0.56 eV (77%) too low, the 5 splittings on the surface 0.29 eV (31%) too low and the 3 recombinations 0.28 eV (22%) too high. In rev-vdW-DF2, 29 differences between them of over 0.2 eV (0.87 on average) were 58% off, and 86% had the right sign. So rev-vdW-DF2 missed our pass mark (0.2 eV and 25%, with differences under 50% off and 85% right in sign). RPBE met it. Trends between faces are barely tested. No measured case had a halogen, a precursor or a large ligand, or was on Mo or a silicide.", "In all 26 whole reactions that were checked against tabulated enthalpies (of metal halides, carbonyls and RuO₄), all four methods put the way from the gaseous precursor to the film too far uphill, by a mean 1.6 to 1.9 eV a molecule (47% to 57% of the mean size). Their spread doesn't show this error, and how it's shared among the steps is unknown.", "A random 162 steps were searched again on PET-MAD alone, about three times as hard and from another seed. In rev-vdW-DF2 its top was over 0.1 eV lower (about 14% of a typical barrier) in 24, and that much higher in 11. Only 10 of the lower ones were converged saddles that lead to the products, and those were at most 0.5 eV lower.", "As a test of the program alone, VASP made r²SCAN+rVV10 single points on the same structures for 1099 steps of smaller fragments without spin. Its barriers differed from our DFT code's by a mean 0.004 eV (0.6% of their mean size), and by at most 0.03."], "outcome": "The top is a saddle that was converged on DFT's forces, with a negative curvature along its mode. DFT relaxations from its two sides gave the structures before and after it. Those could stop at 0.05 eV/Å, so either may be a shelf and no true minimum.", "top_above_the_reactants_eV": {"rev-vdW-DF2": 0.09, "r²SCAN+rVV10": 0.08, "optB88-vdW": 0.12, "RPBE": 0.09, "range": "0.04 eV, of values near zero (0.04 eV without RPBE)"}, "top_above_the_free_molecule_eV": {"rev-vdW-DF2": -1.88, "r²SCAN+rVV10": -2.39, "optB88-vdW": -1.77, "RPBE": -0.94, "range": "1.45 eV, 83% of their mean size (0.62 eV without RPBE)", "signs": "agree"}, "rates": {"about": "By transition-state theory, at kT/h over the highest in free energy of the top and the two sides, with no tunnelling, diffusion or count of equivalent paths. Where two fragments meet, a constant is per site, and is to be multiplied by both coverages. The adsorbate's atoms vibrate harmonically on a rigid slab, with imaginary modes and those under 50 cm⁻¹ raised to that, which understates the entropy of what is loosely bound.", "°C": [200, 300, 400], "forward": {"rev-vdW-DF2_zero_point_change_to_the_top_eV": -0.06, "rev-vdW-DF2_prefactor_over_the_top_at_300_°C_per_s": "8.5e+12", "log10_rate_constant_per_s": {"rev-vdW-DF2": [12.6, 12.7, 12.8], "r²SCAN+rVV10": [12.7, 12.8, 12.8], "optB88-vdW": [12.3, 12.5, 12.6], "RPBE": [12.5, 12.6, 12.7], "range": [0.4, 0.3, 0.2], "range_without_RPBE": [0.4, 0.3, 0.2]}}, "backward": {"rev-vdW-DF2_zero_point_change_to_the_top_eV": -0.04, "rev-vdW-DF2_prefactor_over_the_top_at_300_°C_per_s": "6.7e+12", "log10_rate_constant_per_s": {"rev-vdW-DF2": [11.4, 11.7, 11.9], "r²SCAN+rVV10": [11.2, 11.5, 11.8], "optB88-vdW": [11.5, 11.8, 12.0], "RPBE": [11.3, 11.6, 11.9], "range": [0.3, 0.3, 0.2], "range_without_RPBE": [0.3, 0.3, 0.2]}}, "from_the_gas": {"about": "Of an ideal gas that is trapped at every collision, and then either leaves or takes this step, on 15 sites a nm².", "collisions_per_site_and_s_at_10_Pa": [6500.0, 5900.0, 5400.0], "log10_chance_per_collision": {"rev-vdW-DF2": [0.0, 0.0, 0.0], "r²SCAN+rVV10": [0.0, 0.0, 0.0], "optB88-vdW": [0.0, 0.0, 0.0], "RPBE": [0.0, 0.0, 0.0], "range": [0.0, 0.0, 0.0], "range_without_RPBE": [0.0, 0.0, 0.0]}}}, "in_rev-vdW-DF2": {"apart": {"AlH2I*": "Al to 3 Cu; H to 1 Cu; I to 3 Cu", "AlHI*": "Al to 3 Cu; I to 3 Cu", "H*": "H to 3 Cu"}, "along_the_path": {"before": {"eV_against_the_top_on_the_structures_mesh": -0.05, "parting_Al1–H3_Å": 1.77, "bonded": "Al to 3 Cu; H to 1 Cu; I to 3 Cu"}, "top": {"eV_against_the_top_on_the_structures_mesh": 0.0, "parting_Al1–H3_Å": 1.97, "bonded": "Al to 3 Cu; H to 1 Cu; I to 3 Cu"}, "after": {"eV_against_the_top_on_the_structures_mesh": -0.1, "parting_Al1–H3_Å": 2.97, "bonded": "Al to 3 Cu; H to 3 Cu; I to 3 Cu"}}, "at_the_top": {"bonds_to_the_slab_Å": {"Al1–Cu(s)": [2.42, 2.47, 2.52], "H3–Cu(s)": [1.65], "I4–Cu(s)": [2.75, 2.8, 2.85]}, "own_bonds_Å": {"Al1–H2": 1.58, "Al1–H3": 1.97, "Al1–I4": 2.94}, "bader_charge_e": 0.3, "bader_charges_e": {"Al1": 1.78, "H2": -0.68, "H3": -0.43, "I4": -0.37}, "work_function_eV": {"clean": 5.02, "with_it": 4.85}, "d_band_centre_of_the_bonded_atoms_when_clean_eV": -2.44, "largest_move_of_a_slab_atom_Å": 0.09, "wavenumbers_cm-1": "139i 31 47 81 145 152 272 436 467 540 1283 1882", "structure_Å": "Al1 0.00 0.00 1.97; H2 0.08 0.37 3.50; H3 -1.87 -0.06 1.35; I4 -0.03 -2.91 2.38; Cu(s) 0.15 -1.52 -0.04; Cu(s) -1.26 0.72 0.04; Cu(s) 1.35 0.72 0.03; Cu(s) -1.23 -3.72 0.04; Cu(s) 1.37 -3.74 0.03"}}, "notes": ["No barrier was sought between the gas and its adsorbed state."], "run_times": ["a search for a fragment's poses with the learned potential PET-MAD (68 atoms): 271 s on 16 vCPUs (Intel Xeon).", "a search for a step's saddles with the learned potential PET-MAD (68 atoms): 653 s on 16 vCPUs (AMD EPYC).", "rev-vdW-DF2 search for a saddle and its ends in our DFT code, with the learned potential PET-MAD choosing the steps, 2 runs (68 atoms): 499 to 640 s each on 16 vCPUs (AMD EPYC, Intel Xeon).", "rev-vdW-DF2 relaxation of a slab in our DFT code (64 atoms): 33 s on 16 vCPUs (AMD EPYC).", "rev-vdW-DF2 single point on a slab in our DFT code, with a search for lower electronic states, 3 runs (64 to 68 atoms): 61 to 364 s each on 16 vCPUs (AMD EPYC, Intel Xeon).", "r²SCAN+rVV10 single point on a slab in our DFT code, with a search for lower electronic states, 2 runs (64 to 68 atoms): 156 to 354 s each on 16 vCPUs (AMD EPYC, Intel Xeon).", "optB88-vdW single point on a slab in our DFT code, with a search for lower electronic states, 2 runs (64 to 68 atoms): 51 to 91 s each on 16 vCPUs (AMD EPYC).", "RPBE single point on a slab in our DFT code, with a search for lower electronic states, 2 runs (64 to 68 atoms): 42 to 43 s each on 16 vCPUs (AMD EPYC).", "searches for saddles and their ends with a learned potential, and not DFT (68 atoms): 11 s on one shared H100.", "rev-vdW-DF2 force constants of an adsorbate by finite differences in our DFT code (68 atoms): 482 s on 16 vCPUs (Intel Xeon)."]}